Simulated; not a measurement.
{"series": "β-Hydride elimination from NEtMe in Al(NEtMe)Z2, in the gas", "what_changes": "the ligand Z, which stays", "about": "These values are gathered from the members' own records, and the series may have further members that aren't given here. A pair of members is compared in the methods that have both. The methods disagree on it if two put it in opposite orders, each by more than any stated margin, and it's otherwise too close to tell if one is within that margin. Signs are counted likewise. A percentage is null where the mean size is within the margin. Agreement between methods doesn't show that they're right.", "quantities": [{"quantity": "the reaction's enthalpy at 298 K, in kJ/mol", "methods_and_checks": ["Single points, in Gaussian bases, on PBE0-D3(BJ) structures, with shared vibrational and spin–orbit terms. CCSD(T) is in a triple-zeta basis, with MP2's correction to quadruple zeta. A member may never have been made. The check that follows covers only the members that are marked as within it. On 16 measured enthalpies of reductive elimination (of H2, CH4, SiH4 or a halogen, mostly from groups 13 and 14), ωB97M-V is off by a mean of 11 kJ/mol (3.7%), and passes the marks that were set beforehand."], "members": [{"member": "AlH2(NEtMe) (Z = H)", "ωB97M-V": 169.9, "PBE0-D3(BJ)": 176.8, "r²SCAN-D4": 173.3, "ωB97M(2)": 170.5, "CCSD(T)": 169.9}, {"member": "AlMe2(NEtMe) (Z = Me)", "ωB97M-V": 167.5, "PBE0-D3(BJ)": 173.2, "r²SCAN-D4": 169.2, "ωB97M(2)": 167.5, "CCSD(T)": 167.9}, {"member": "AlCl2(NEtMe) (Z = Cl)", "ωB97M-V": 162.9, "PBE0-D3(BJ)": 169.9, "r²SCAN-D4": 165.1, "ωB97M(2)": 164.0, "CCSD(T)": 163.7}, {"member": "Al(NEtMe)3 (Z = NEtMe, ethylmethylamido)", "ωB97M-V": 144.3, "PBE0-D3(BJ)": 149.5, "r²SCAN-D4": 144.4, "ωB97M(2)": 142.2, "CCSD(T)": 143.3}], "agreement": {"margin": 4.0, "all methods": {"on_each_member's_sign": {"agree": 4, "disagree": 0}, "on_each_pair's_order": {"agree": 4, "disagree": 0, "too_close_to_tell": 2}}, "PBE0-D3(BJ) against ωB97M-V": {"on_each_member's_sign": {"agree": 4, "disagree": 0}, "on_each_pair's_order": {"agree": 4, "disagree": 0, "too_close_to_tell": 2}, "mean_difference": 6.2, "mean_absolute_difference_as_percent_of_the_mean_size": 3.8, "mean_absolute_difference_in_changes_between_members_as_percent_of_their_mean_size": 8.1}, "r²SCAN-D4 against ωB97M-V": {"on_each_member's_sign": {"agree": 4, "disagree": 0}, "on_each_pair's_order": {"agree": 5, "disagree": 0, "too_close_to_tell": 1}, "mean_difference": 1.85, "mean_absolute_difference_as_percent_of_the_mean_size": 1.1, "mean_absolute_difference_in_changes_between_members_as_percent_of_their_mean_size": 12.8}, "ωB97M(2) against ωB97M-V": {"on_each_member's_sign": {"agree": 4, "disagree": 0}, "on_each_pair's_order": {"agree": 4, "disagree": 0, "too_close_to_tell": 2}, "mean_difference": -0.1, "mean_absolute_difference_as_percent_of_the_mean_size": 0.6, "mean_absolute_difference_in_changes_between_members_as_percent_of_their_mean_size": 12.5}, "CCSD(T) against ωB97M-V": {"on_each_member's_sign": {"agree": 4, "disagree": 0}, "on_each_pair's_order": {"agree": 5, "disagree": 0, "too_close_to_tell": 1}, "mean_difference": 0.05, "mean_absolute_difference_as_percent_of_the_mean_size": 0.3, "mean_absolute_difference_in_changes_between_members_as_percent_of_their_mean_size": 7.1}}}, {"quantity": "the saddle point's enthalpy over the separate reactants at 298 K, in kJ/mol", "methods_and_checks": ["Single points, in Gaussian bases, on PBE0-D3(BJ) structures, with shared vibrational and spin–orbit terms. CCSD(T) is in a triple-zeta basis, with MP2's correction to quadruple zeta. A member may never have been made. The check that follows covers only the members that are marked as within it. A check on 9 measured activation energies (of β-hydride elimination from alkyls of B, Al and Ga, and of the decay of SiH4, Si2H6 and GeH4) missed its marks, as only 5 gave a saddle in PBE0. With ωB97M-V added for such saddles, 9 of the same cases give one, and ωB97M-V is off by a mean of 10 kJ/mol (6.3%), and most on Si2H6, whose saddle lies under its products. Its changes between like molecules are 83% off, and too few are clear for a verdict."], "members": [{"member": "AlH2(NEtMe) (Z = H)", "note": "In enthalpy the saddle lies below the separate products, so parting those takes more than this barrier.", "ωB97M-V": 140.9, "PBE0-D3(BJ)": 134.3, "r²SCAN-D4": 123.0, "ωB97M(2)": 145.7, "CCSD(T)": 145.9}, {"member": "AlMe2(NEtMe) (Z = Me)", "note": "In enthalpy the saddle lies below the separate products, so parting those takes more than this barrier.", "ωB97M-V": 145.8, "PBE0-D3(BJ)": 138.2, "r²SCAN-D4": 126.3, "ωB97M(2)": 149.5, "CCSD(T)": 149.2}, {"member": "AlCl2(NEtMe) (Z = Cl)", "note": "In enthalpy the saddle lies below the separate products, so parting those takes more than this barrier.", "ωB97M-V": 142.8, "PBE0-D3(BJ)": 134.9, "r²SCAN-D4": 124.4, "ωB97M(2)": 147.3, "CCSD(T)": 147.4}, {"member": "Al(NEtMe)3 (Z = NEtMe, ethylmethylamido)", "ωB97M-V": 153.5, "PBE0-D3(BJ)": 146.5, "r²SCAN-D4": 136.3, "ωB97M(2)": 160.2, "CCSD(T)": 162.8}], "agreement": {"margin": 4.0, "all methods": {"on_each_member's_sign": {"agree": 4, "disagree": 0}, "on_each_pair's_order": {"agree": 3, "disagree": 0, "too_close_to_tell": 3}}, "PBE0-D3(BJ) against ωB97M-V": {"on_each_member's_sign": {"agree": 4, "disagree": 0}, "on_each_pair's_order": {"agree": 3, "disagree": 0, "too_close_to_tell": 3}, "mean_difference": -7.28, "mean_absolute_difference_as_percent_of_the_mean_size": 5.0, "mean_absolute_difference_in_changes_between_members_as_percent_of_their_mean_size": 11.0}, "r²SCAN-D4 against ωB97M-V": {"on_each_member's_sign": {"agree": 4, "disagree": 0}, "on_each_pair's_order": {"agree": 3, "disagree": 0, "too_close_to_tell": 3}, "mean_difference": -18.3, "mean_absolute_difference_as_percent_of_the_mean_size": 12.5, "mean_absolute_difference_in_changes_between_members_as_percent_of_their_mean_size": 18.1}, "ωB97M(2) against ωB97M-V": {"on_each_member's_sign": {"agree": 4, "disagree": 0}, "on_each_pair's_order": {"agree": 3, "disagree": 0, "too_close_to_tell": 3}, "mean_difference": 4.92, "mean_absolute_difference_as_percent_of_the_mean_size": 3.4, "mean_absolute_difference_in_changes_between_members_as_percent_of_their_mean_size": 22.8}, "CCSD(T) against ωB97M-V": {"on_each_member's_sign": {"agree": 4, "disagree": 0}, "on_each_pair's_order": {"agree": 3, "disagree": 0, "too_close_to_tell": 3}, "mean_difference": 5.57, "mean_absolute_difference_as_percent_of_the_mean_size": 3.8, "mean_absolute_difference_in_changes_between_members_as_percent_of_their_mean_size": 44.4}}}]}